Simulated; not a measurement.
{"step": "CH4* → CH3* + H*", "face": "PtSi(011)", "about": "Part of a network of reactions for the thermal atomic layer deposition of PtSi on itself. The slab was cut from the crystal at rev-vdW-DF2's lattice (a = 5.657, b = 3.626, c = 5.967 Å), and is 8.2 Å thick, with its lowest 50% of atoms held and Si outermost. In rev-vdW-DF2 it had the lowest surface energy of 37 endings of 9 low-index faces that aren't polar, each in its smallest cell, at chemical potentials midway between those of the film's equilibria with its two neighbouring solids. In rev-vdW-DF2's tests of this slab with Cl, CO and an adatom, a finer k-mesh than the energies' moved an energy of adsorption by up to 0.02 eV (1.4%), and more held layers by 0.11 eV (9.7%), where the percentages are of those energies' mean size.", "method": "Plane-wave PAW DFT in our DFT code. rev-vdW-DF2 made the structures and vibrations, from starts that learned potentials proposed, and r²SCAN+rVV10, optB88-vdW and RPBE are single points on those structures. optB88-vdW is close kin to rev-vdW-DF2, so their agreement shows little, and RPBE has no dispersion, so it binds large fragments too weakly. A star marks what is adsorbed. Each fragment is alone in its cell on a clean face, where a film that grows is crowded and rough. Energies are electronic, with no zero-point energy unless they say so. The slab is Pt48Si48, with its lowest 48 atoms held, in a cell of 1.58 nm² by 25 Å, with a dipole correction. Its k-mesh is 2×2 shifted for structures and 2×2 shifted for energies, which are extrapolated from a Gaussian smearing of 0.2 eV. Each energy had a search for lower electronic states. rev-vdW-DF2's also tested for a magnet, and the other methods have spin only where it found one. Wavenumbers are with the slab held still, so by the reduced mass the stretch of a bond to one of its atoms is too low, by up to about half where that atom is much the lighter. Reactants and products are each at their lowest found, and apart, from runs that aren't among those timed here. Free molecules and solids were relaxed in rev-vdW-DF2 too, in cells and meshes of their own, and each method has one cutoff for them and the slab. Atoms count as bonded within 1.22 times the sum of their covalent radii plus 0.1 Å, and hollows of different stacking aren't told apart.", "search": "The learned potential PET-MAD began 18 scans and 40 guesses with the bonds half made, and refined the lowest, which it also tried at 24 other places. Another learned potential climbed from 32 copies of the lowest tops. DFT tried 3 of the lowest paths, and a lower one may exist. Moves between sites and conformers are taken to be faster than the step. One calculator jumped between all these structures, which is the likely cause of any warning on its trajectory's energy.", "known_errors": ["Against 15 barriers of small molecules on Ru, Rh, Ir and NiAl, derived from measurements (three are those of functionals that match molecular beams, one of them RPBE), the mean absolute error was 0.41 eV (46% of the mean size) in rev-vdW-DF2, 0.50 (55%) in r²SCAN+rVV10, 0.35 (39%) in optB88-vdW and 0.16 (18%) in RPBE. On average rev-vdW-DF2 put the 7 from the gas 0.56 eV (77%) too low, the 5 splittings on the surface 0.29 eV (31%) too low and the 3 recombinations 0.28 eV (22%) too high. In rev-vdW-DF2, 29 differences between them of over 0.2 eV (0.87 on average) were 58% off, and 86% had the right sign. So rev-vdW-DF2 missed our pass mark (0.2 eV and 25%, with differences under 50% off and 85% right in sign). RPBE met it. Trends between faces are barely tested. No measured case had a halogen, a precursor or a large ligand, or was on Mo or a silicide.", "A random 162 steps were searched again on PET-MAD alone, about three times as hard and from another seed. In rev-vdW-DF2 its top was over 0.1 eV lower (about 14% of a typical barrier) in 24, and that much higher in 11. Only 10 of the lower ones were converged saddles that lead to the products, and those were at most 0.5 eV lower.", "As a test of the program alone, VASP made r²SCAN+rVV10 single points on the same structures for 1099 steps of smaller fragments without spin. Its barriers differed from our DFT code's by a mean 0.004 eV (0.6% of their mean size), and by at most 0.03."], "outcome": "The top is a saddle that was converged on DFT's forces, with a negative curvature along its mode. DFT relaxations from its two sides gave the structures before and after it. Those could stop at 0.05 eV/Å, so either may be a shelf and no true minimum.", "top_above_the_reactants_eV": {"rev-vdW-DF2": 1.23, "r²SCAN+rVV10": 1.14, "optB88-vdW": 1.36, "RPBE": 1.44, "range": "0.30 eV, 23% of their mean size (0.22 eV without RPBE)"}, "top_above_the_free_molecule_eV": {"rev-vdW-DF2": 1.1, "r²SCAN+rVV10": 0.98, "optB88-vdW": 1.18, "RPBE": 1.51, "range": "0.53 eV, 44% of their mean size (0.20 eV without RPBE)", "signs": "agree"}, "reaction_energy_eV": {"rev-vdW-DF2": -1.07, "r²SCAN+rVV10": -1.39, "optB88-vdW": -1.03, "RPBE": -0.95, "range": "0.44 eV, 40% of their mean size (0.36 eV without RPBE)", "signs": "agree"}, "rates": {"about": "By transition-state theory, at kT/h over the highest in free energy of the top and the two sides, with no tunnelling, diffusion or count of equivalent paths. Where two fragments meet, a constant is per site, and is to be multiplied by both coverages. The adsorbate's atoms vibrate harmonically on a rigid slab, with imaginary modes and those under 50 cm⁻¹ raised to that, which understates the entropy of what is loosely bound.", "°C": [200, 300, 400], "forward": {"rev-vdW-DF2_zero_point_change_to_the_top_eV": -0.12, "rev-vdW-DF2_prefactor_over_the_top_at_300_°C_per_s": "3.4e+10", "log10_rate_constant_per_s": {"rev-vdW-DF2": [-1.3, 0.7, 2.2], "r²SCAN+rVV10": [-0.2, 1.6, 2.9], "optB88-vdW": [-2.7, -0.4, 1.2], "RPBE": [-3.5, -1.1, 0.6], "range": [3.3, 2.7, 2.3], "range_without_RPBE": [2.5, 2.0, 1.7]}}, "backward": {"rev-vdW-DF2_zero_point_change_to_the_top_eV": -0.07, "rev-vdW-DF2_prefactor_over_the_top_at_300_°C_per_s": "1.0e+13", "log10_rate_constant_per_s": {"rev-vdW-DF2": [-10.9, -6.7, -3.7], "r²SCAN+rVV10": [-13.2, -8.6, -5.4], "optB88-vdW": [-11.8, -7.4, -4.3], "RPBE": [-11.7, -7.3, -4.3], "range": [2.3, 1.9, 1.7], "range_without_RPBE": [2.3, 1.9, 1.7]}}, "from_the_gas": {"about": "Of an ideal gas that is trapped at every collision, and then either leaves or takes this step, on 15 sites a nm².", "collisions_per_site_and_s_at_10_Pa": [20000.0, 18000.0, 17000.0], "log10_chance_per_collision": {"rev-vdW-DF2": [-12.9, -10.9, -9.5], "r²SCAN+rVV10": [-11.7, -9.9, -8.6], "optB88-vdW": [-13.7, -11.6, -10.1], "RPBE": [-17.3, -14.6, -12.6], "range": [5.6, 4.7, 4.0], "range_without_RPBE": [2.0, 1.7, 1.5]}}}, "in_rev-vdW-DF2": {"apart": {"CH4*": "no bond to the slab", "CH3*": "C to 1 Si", "H*": "H to 1 Si"}, "along_the_path": {"before": {"eV_against_the_top_on_the_structures_mesh": -1.17, "parting_C1–H4_Å": 1.1, "bonded": "no bond to the slab"}, "top": {"eV_against_the_top_on_the_structures_mesh": 0.0, "parting_C1–H4_Å": 1.38, "bonded": "C to 1 Si; H to 1 Si"}, "after": {"eV_against_the_top_on_the_structures_mesh": -1.42, "parting_C1–H4_Å": 2.78, "bonded": "C to 1 Si; H to 1 Pt"}}, "at_the_top": {"bonds_to_the_slab_Å": {"C1–Si(s)": [2.13], "H4–Si(s)": [1.75]}, "own_bonds_Å": {"C1–H2": 1.1, "C1–H3": 1.1, "C1–H4": 1.38, "C1–H5": 1.1}, "bader_charge_e": -0.2, "bader_charges_e": {"C1": -0.48, "H2": 0.08, "H3": 0.07, "H4": 0.06, "H5": 0.07}, "work_function_eV": {"clean": 5.07, "with_it": 4.67}, "largest_move_of_a_slab_atom_Å": 0.17, "wavenumbers_cm-1": "1152i 96 116 159 424 533 815 984 1137 1365 1385 1497 2916 2974 3062", "structure_Å": "C1 0.00 0.00 1.80; H2 0.33 -0.98 2.18; H3 0.56 0.75 2.38; H4 0.24 0.82 0.71; H5 -1.08 0.11 1.92; Si(s) 0.48 -0.67 -0.17"}}, "notes": ["No barrier was sought between the gas and its adsorbed state."], "run_times": ["a search for a fragment's poses with the learned potential PET-MAD (101 atoms): 178 s on 16 vCPUs (AMD EPYC).", "a search for a step's saddles with the learned potential PET-MAD (101 atoms): 1,284 s on 16 vCPUs (AMD EPYC).", "rev-vdW-DF2 search for a saddle and its ends in our DFT code, with the learned potential PET-MAD choosing the steps, 2 runs (101 atoms): 2,531 to 3,405 s each on 16 vCPUs (Intel Xeon).", "rev-vdW-DF2 relaxation of a slab in our DFT code (96 atoms): 43 s on 16 vCPUs (AMD EPYC).", "rev-vdW-DF2 single point on a slab in our DFT code, with a search for lower electronic states, 3 runs (96 to 101 atoms): 25 to 295 s each on 16 vCPUs (AMD EPYC).", "r²SCAN+rVV10 single point on a slab in our DFT code, with a search for lower electronic states, 2 runs (96 to 101 atoms): 137 to 209 s each on 16 vCPUs (AMD EPYC).", "optB88-vdW single point on a slab in our DFT code, with a search for lower electronic states, 2 runs (96 to 101 atoms): 42 to 141 s each on 16 vCPUs (AMD EPYC, Intel Xeon).", "RPBE single point on a slab in our DFT code, with a search for lower electronic states, 2 runs (96 to 101 atoms): 25 to 26 s each on 16 vCPUs (AMD EPYC).", "searches for saddles and their ends with a learned potential, and not DFT (101 atoms): 6 s on one shared H100.", "rev-vdW-DF2 force constants of an adsorbate by finite differences in our DFT code (101 atoms): 738 s on 16 vCPUs (AMD EPYC)."]}